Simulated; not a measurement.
{"formula": "C8H6N4O8", "space_group": "P2_1/c", "property": "refractive index and optical absorption", "method": {"name": "r²SCAN+rVV10 by independent particles, moved to HSE06's gap, without excitons, local fields, phonons or spin–orbit coupling", "program": "dft", "known_error": "In our tests on three crystals of molecules or rare-gas atoms the refractive index was 6 to 9% too high, partly because their relaxed cells are denser than the measured ones."}, "notes": ["Local fields, which are strong in a molecule or a molecular ion, would lower the index most along its bonds, and can halve the birefringence, though they hardly changed a carbonate's.", "The onsets rest on HSE06's gap, which is too narrow in such crystals, and leave out excitons, which lower a real edge and so take back much of that error, or reverse it. In our two tests, that gap lay 0.3 and 0.4 eV above the measured edge of absorption.", "Coordinates of k are in the reciprocal axes of the conventional cell.", "The remaining notes are on the crystal's structure and ground state.", "In a crystal of molecules, the gap in r²SCAN+rVV10 was typically 35 to 45% narrower than by G₀W₀ in our tests."], "caution": "The crystal's structure or ground state is in some doubt; see the notes after the results.", "values": {"refractive_index_at_long_wavelengths": 1.7, "electronic_permittivity": 2.91, "refractive_index_at_589_nm": 1.74, "refractive_index_at_589_nm_by_polarisation": {"at 48° from a": 1.61, "along b": 1.69, "at 37° from c": 1.89}, "birefringence_at_long_wavelengths": 0.255, "birefringence_at_589_nm": 0.281, "abbe_number": 30, "onset_of_direct_absorption_at_1_per_μm_eV": 4.86, "onset_above_band_gap_eV": 0.02, "onset_of_direct_absorption_at_10_per_μm_eV": 4.94, "direct_absorption_at_589_nm_per_μm": 0, "efficiency_of_an_ideal_solar_cell_0.5_μm_thick_by_direct_absorption_percent": 0.0}, "structure": {"cell": {"a": 5.778, "b": 5.453, "c": 17.647, "beta": 101.05}, "sites": [["C", "4e", 0.0221, 0.1876, 0.1365], ["C", "4e", 0.1751, 0.1739, 0.5934], ["C", "4e", 0.3533, 0.241, 0.5578], ["C", "4e", 0.4109, 0.0208, 0.5231], ["H", "4e", 0.0447, -0.009, 0.1305], ["H", "4e", 0.1624, 0.7364, 0.3836], ["H", "4e", 0.4251, 0.0774, 0.0559], ["O", "4e", 0.0597, 0.245, 0.7172], ["O", "4e", 0.1285, 0.5675, 0.0821], ["O", "4e", 0.2825, 0.1953, 0.3299], ["O", "4e", 0.3786, 0.0113, 0.2309], ["N", "4e", 0.2601, 0.1421, 0.2629], ["N", "4e", 0.2786, 0.6637, 0.0373]], "relaxed_in": "r²SCAN+rVV10", "starting_structure": "a measured one from the Crystallography Open Database"}, "ground_state": {"method": "r²SCAN+rVV10", "program": "dft", "energy_above_hull_meV_per_atom": 668, "magnetic_order": "none"}, "notes_on_the_results": {"notes": ["Every transition is moved up by 1.02 eV, which makes the least direct gap 4.86 eV, as in HSE06. That is also its band gap, to within 0.02 eV.", "The transition across r²SCAN+rVV10's least direct gap, at a point near k = (0.5, 0.31, 0), is weak: its Kane energy 2|p|²/m is 0.05 eV, as a mean over polarisations. Several states lie at each end, and the Kane energy is summed over those at one end. The first transition at that point whose mean Kane energy is 1 eV or more lies 0.84 eV higher. But absorption is strong just above that gap, so the transition across the least direct gap doesn't describe the edge.", "The polarisations' onsets lie close together: their spread, from where one reaches 1 per μm to where all do, is 0.03 eV.", "Up to 12 eV, the mean ε₂, smoothed by 0.1 eV, has 7 peaks, of which the lowest in energy and the most prominent are 0.37 at 5.0 eV, 4.7 at 5.9 eV, 3.9 at 6.9 eV and 2.4 at 10.1 eV.", "The remaining notes are on the crystal's structure and ground state.", "Its volume ends 8% smaller and its cell's a ends 7% shorter than in the measured structure from which it began. The calculation leaves out thermal and zero-point expansion."]}, "run_times": {"this_property": ["HSE06 single point with band energies (52 atoms, 12 k-points, bands at 10 k-points): 47 s on 16 vCPUs (Intel Xeon).", "r²SCAN+rVV10 single point with independent-particle optics (52 atoms, 32 k-points, 16-point k-mesh for the optics, 236 bands, k·p interpolation between the k-points): 19 s on 16 vCPUs (AMD EPYC).", "r²SCAN+rVV10 single point with independent-particle optics (52 atoms, 32 k-points, 1 k-point for the optics, 80 empty bands): 15 s on 16 vCPUs (AMD EPYC).", "Together these used 22 vCPU-minutes."]}}